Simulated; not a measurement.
{"formula": "C9H16N2O7S", "space_group": "P2_1", "property": "effective masses", "method": {"name": "r²SCAN+rVV10 without spin–orbit coupling or phonons, as the bare bands' conductivity masses, averaged over each edge's carriers at 300 K", "program": "The DFT code and BoltzTraP2 26.3.1"}, "notes": ["A carrier's mass is the harmonic mean over directions.", "The distance to the next band is the least at one k-point, among the states within 0.1 eV of the edge.", "A density-of-states mass gives the effective density of states at 300 K, and can lie under the conductivity mass where a band isn't parabolic.", "Values are capped at 50 mₑ. A heavier mass is only rough, and the interpolation's noise can make it far too light.", "Coordinates of k are in the reciprocal axes of the conventional cell.", "The remaining notes are on the crystal's structure and ground state.", "In a crystal of molecules, the gap in r²SCAN+rVV10 was typically 35 to 45% narrower than by G₀W₀ in our tests."], "structure": {"cell": {"a": 6.072, "b": 6.622, "c": 16.689, "beta": 99.79}, "sites": [["C", "2a", 0.0141, -0.0211, 0.4155], ["C", "2a", 0.0049, 0.6008, 0.6606], ["C", "2a", 0.0031, 1, 0.7775], ["C", "2a", 0.1517, 0.0412, 0.2838], ["C", "2a", 0.1475, 0.7574, 0.6787], ["C", "2a", 0.189, 0.0853, 0.843], ["C", "2a", 0.3, 0.8348, 0.6253], ["C", "2a", 0.336, 0.9139, 0.8167], ["C", "2a", 0.5118, 0.6251, 0.4093], ["H", "2a", 0.1097, 1.1082, 0.2237], ["H", "2a", -0.0642, 0.0485, 0.4624], ["H", "2a", 0.0084, 0.1963, 0.9268], ["H", "2a", 0.1141, 0.9584, 0.9494], ["H", "2a", 0.0461, 1.004, 0.0894], ["H", "2a", 0.1897, 0.946, 0.4385], ["H", "2a", 0.0667, 0.3324, 0.5996], ["H", "2a", 0.3211, 0.0892, 0.3104], ["H", "2a", 0.1584, 0.877, 0.2783], ["H", "2a", 0.2928, 0.9263, 0.1094], ["H", "2a", 0.2448, 0.233, 0.8251], ["H", "2a", 0.2788, 0.1586, 0.9665], ["H", "2a", 0.3499, 0.55, 0.399], ["H", "2a", 0.4154, 0.1181, 0.5267], ["H", "2a", 0.496, 0.7811, 0.3889], ["H", "2a", 0.494, 0.9567, 0.7985], ["O", "2a", 0.1456, 0.8956, 0.0781], ["O", "2a", 0.1934, 0.5324, 0.2451], ["O", "2a", 0.1628, 0.6789, 0.9131], ["O", "2a", 0.3422, 0.0318, 0.6395], ["O", "2a", 0.378, 0.7377, 0.5751], ["O", "2a", 0.4485, 0.2848, 0.0468], ["O", "2a", 0.4491, 0.5341, 0.8441], ["N", "2a", 0.1455, 0.0976, 0.9265], ["N", "2a", 0.1508, 0.8712, 0.7505], ["S", "2a", 0.381, 0.7076, 0.8881]], "relaxed_in": "r²SCAN+rVV10", "starting_structure": "a measured one from the Crystallography Open Database"}, "values": {"electron_mass_mₑ": 9.4, "electron_masses_by_direction_mₑ": {"along a": 4.3, "along b": 12, "normal to the ab plane": "over 50"}, "electron_density_of_states_mass_mₑ": 6.1, "effective_density_of_conduction_states_at_300_K_per_cm3": 3.7e+20, "conduction_bottom_at": "zone-boundary point k = (0.5, 0, −0.5)", "distance_to_the_next_conduction_band_eV": 0.0, "hole_mass_mₑ": 7.0, "hole_masses_by_direction_mₑ": {"along a": 3.7, "along b": 6.8, "normal to the ab plane": "over 50"}, "hole_density_of_states_mass_mₑ": 7.3, "effective_density_of_valence_states_at_300_K_per_cm3": 4.9e+20, "valence_top_at": "near k = (0, 0.42, 0.5)", "distance_to_the_next_valence_band_eV": 0.0}, "ground_state": {"method": "r²SCAN+rVV10", "program": "dft", "energy_above_hull_meV_per_atom": 209, "magnetic_order": "none"}, "notes_on_the_results": {"notes": ["Electrons, whose edge lies at the zone-boundary point k = (0.5, 0, −0.5): 4.26 mₑ along a, 11.9 along b and 1300 normal to the ab plane, with a harmonic mean of 9.38. Their density-of-states mass, with all bands and valleys, is 6.05 mₑ. At the edge's own wavevector, the next band lies 0.08 eV higher. Among the states within 0.1 eV of the edge, that vertical distance falls to zero.", "Holes, whose edge lies at a point near k = (0, 0.42, 0.5): 3.70 mₑ along a, 6.75 along b and 140 normal to the ab plane, with a harmonic mean of 7.05. Their density-of-states mass, with all bands and valleys, is 7.30 mₑ. At the edge's own wavevector, the next band lies 0.02 eV lower. Among the states within 0.1 eV of the edge, that vertical distance falls to zero."], "on_the_method": {"known_error": "We have no test on crystals of molecules or on bands as narrow as its electrons' and holes', whose masses depend strongly on the functional, and whose real carriers often hop as small polarons."}}, "run_times": {"this_property": ["r²SCAN+rVV10 single point with band energies, 5 runs (70 atoms, 18 k-points): from 13 s (bands at 1 k-point) to 5.6 min (bands at 320 k-points) on 16 vCPUs, summing to 13 min.", "BoltzTraP2, band interpolation and Boltzmann transport (70 atoms, 6 bands, 156 irreducible k-points): 3 s on 4 vCPUs (AMD EPYC).", "Together these used 3.5 vCPU-hours."]}}